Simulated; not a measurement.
{"formula": "C20H24N2O6S2", "space_group": "P-1", "property": "relaxed structure and formation energy", "method": {"name": "r²SCAN+rVV10", "program": "dft", "known_error": "On molecular and organic crystals with hydrogen in our tests, none with a Hubbard U, it put 14 formation energies 0.1 eV per atom below their measured enthalpies, and made volumes 5% too small, on average. Its competing phases and elements may have used any of our builds. Put on one zero, their energies agreed within 0.13 meV per atom in nine of ten, but about one magnetic run in fifty ended in another state."}, "notes": ["The hull is built from a list of measured and predicted phases of these elements, in the same method. Most of those were relaxed by a learned potential and then loosely by DFT, which in a few left the potential's cell as it was.", "The formation energy leaves out zero-point energy, which matters with so much hydrogen, and in our tests those of compounds rich in N–H bonds lay 0.06 to 0.19 eV per atom below their measured enthalpies.", "The cohesive energy is relative to free atoms, and not to free molecules.", "An organic compound can lie far above the hull and still keep, since its bonds change only over high barriers.", "The groups are judged by their atoms' distances, and leave out bonds to metals.", "A label such as C1 counts that element's sites, in the structure's order.", "The formation energy is relative to graphite, H₂ molecules, O₂ molecules, N₂ molecules and orthorhombic S₈.", "Our list of phases has no other structure of this formula, so none was compared.", "In a crystal of molecules, the gap in r²SCAN+rVV10 was typically 35 to 45% narrower than by G₀W₀ in our tests."], "values": {"formation_energy_eV_per_atom": -0.271, "energy_above_hull_meV_per_atom": 187, "cohesive_energy_eV_per_atom": 4.77, "band_gap_eV": 4.05, "gap_is_direct": true, "least_direct_gap_eV": 4.05, "density_g_per_cm3": 1.54, "volume_Å3_per_atom": 9.02, "magnetic_order": "none", "covalent_groups_of_non_metals_per_formula_unit": {"C20H24N2O6S2": 1}, "dimensions_of_bonding": 0, "is_polar": false, "nearest_neighbours_Å": {"H–N": 1.02, "C–H": 1.08, "C–O": 1.22, "C–C": 1.39, "O–S": 1.43}, "neighbours": {"C1": "3 C (2 at 1.40 and 1 at 1.50 Å)", "C2": "2 C at 1.39 Å (121° apart) and 1 S at 1.75 Å", "C3 and C9": "2 H at 1.09 Å (106 to 108° apart) and 2 C at 1.51 to 1.53 Å (C–C–C 111 to 113°)", "C4, C5, C6 and C7": "1 H at 1.08 Å and 2 C at 1.39 to 1.40 Å (C–C–C 119 to 121°)", "C8": "3 H at 1.09 Å and 1 C at 1.50 Å", "C10": "1 O at 1.22 Å, 1 N at 1.38 Å and 1 C at 1.51 Å", "H1, H3, H4, H5, H6, H7, H8, H9, H10, H11 and H12": "1 C at 1.08 to 1.09 Å", "H2": "1 N at 1.02 Å, facing 1 O at 1.89 Å (N–H···O 164°)", "O1 and O3": "1 S at 1.43 to 1.45 Å", "O2": "1 C at 1.22 Å", "N": "1 H at 1.02 Å, 1 C at 1.38 Å and 1 S at 1.66 Å (C–N–S 125°)", "S": "2 O at 1.43 and 1.45 Å (119° apart), 1 N at 1.66 Å and 1 C at 1.75 Å"}, "lowest_mixture_of_other_formulas": [{"formula": "C", "share_of_atoms": 0.352}, {"formula": "H2O", "space_group": "R-3", "share_of_atoms": 0.333, "formation_energy_eV_per_atom": -1.067, "structure_is_from": "the Materials Project"}, {"formula": "(NH4)2S", "space_group": "Fm-3m", "share_of_atoms": 0.153, "formation_energy_eV_per_atom": -0.377, "structure_is_from": "OQMD"}, {"formula": "CH4", "space_group": "I-43m", "share_of_atoms": 0.093, "formation_energy_eV_per_atom": -0.258, "structure_is_from": "the Materials Project"}, {"formula": "(NH4)2S5", "space_group": "P2_1/c", "share_of_atoms": 0.069, "formation_energy_eV_per_atom": -0.3, "structure_is_from": "the Materials Project"}], "energy_above_that_mixture_meV_per_atom": 187}, "structure": {"cell": {"a": 5.834, "b": 8.524, "c": 9.868, "alpha": 90.05, "beta": 92.14, "gamma": 96.8}, "sites": [["C", "2i", 0.1183, 0.3002, 0.0322], ["C", "2i", 0.1053, 0.8804, 0.179], ["C", "2i", 0.1132, 0.4809, 0.5333], ["C", "2i", 0.1076, 0.7726, 0.9552], ["C", "2i", 0.1216, 0.1869, 0.8067], ["C", "2i", 0.2305, 0.278, 0.912], ["C", "2i", 0.2213, 0.8612, 0.0607], ["C", "2i", 0.236, 0.4024, 0.1434], ["C", "2i", 0.2817, 0.6284, 0.568], ["C", "2i", 0.3344, 0.7261, 0.4434], ["H", "2i", 0.0808, 0.4167, 0.628], ["H", "2i", 0.1446, 0.8952, 0.5204], ["H", "2i", 0.1754, 0.3634, 0.2422], ["H", "2i", 0.196, 0.4026, 0.4678], ["H", "2i", 0.1965, 0.7602, 0.8619], ["H", "2i", 0.2141, 0.1695, 0.7158], ["H", "2i", 0.2012, 0.525, 0.1307], ["H", "2i", 0.2111, 0.6994, 0.6446], ["H", "2i", 0.4062, 0.3319, 0.8999], ["H", "2i", 0.3981, 0.9139, 0.0528], ["H", "2i", 0.4231, 0.402, 0.144], ["H", "2i", 0.4435, 0.5919, 0.609], ["O", "2i", 0.1, 0.1065, 0.3594], ["O", "2i", 0.4379, 0.6828, 0.3478], ["O", "2i", 0.4769, 0.0475, 0.2763], ["N", "2i", 0.2468, 0.8698, 0.4434], ["S", "2i", 0.2457, 0.9926, 0.3127]], "relaxed_in": "r²SCAN+rVV10", "before_relaxation": {"source": "a measured one from the Crystallography Open Database", "space_group": "P-1", "cell": {"a": 6.001, "b": 8.765, "c": 10.144, "alpha": 90.04, "beta": 92.35, "gamma": 98.01}, "sites": [["C", "2i", 0.1072, 0.294, 0.0246], ["C", "2i", 0.1068, 0.8802, 0.185], ["C", "2i", 0.1121, 0.4851, 0.5284], ["C", "2i", 0.1128, 0.7776, 0.9679], ["C", "2i", 0.1161, 0.1864, 0.8058], ["C", "2i", 0.2186, 0.2738, 0.9098], ["C", "2i", 0.2211, 0.8637, 0.0713], ["C", "2i", 0.2223, 0.3915, 0.1365], ["C", "2i", 0.2743, 0.6309, 0.5642], ["C", "2i", 0.3265, 0.729, 0.4439], ["H", "2i", 0.0883, 0.423, 0.607], ["H", "2i", 0.147, 0.886, 0.5], ["H", "2i", 0.1582, 0.3565, 0.2181], ["H", "2i", 0.1816, 0.4257, 0.465], ["H", "2i", 0.1893, 0.7673, 0.8912], ["H", "2i", 0.1946, 0.172, 0.7306], ["H", "2i", 0.2018, 0.4971, 0.1227], ["H", "2i", 0.2079, 0.69, 0.6292], ["H", "2i", 0.3665, 0.3208, 0.9031], ["H", "2i", 0.3692, 0.9102, 0.0647], ["H", "2i", 0.3802, 0.3831, 0.14], ["H", "2i", 0.413, 0.6025, 0.603], ["O", "2i", 0.1006, 0.0976, 0.3609], ["O", "2i", 0.4319, 0.6919, 0.3528], ["O", "2i", 0.4678, 0.0414, 0.2872], ["N", "2i", 0.2343, 0.8653, 0.4425], ["S", "2i", 0.2405, 0.9876, 0.3184]]}}, "measured": ["Measured at an unlisted temperature: a = 6.001 Å, b = 8.765 Å, c = 10.144 Å, α = 90.04°, β = 92.35° and γ = 98.01° (Rodrigues et al., Acta Crystallographica E, 2011; COD 2229592). The relaxed volume is 7.8% smaller. In the measured cell, the relaxed fractional coordinates put every atom but H within 0.14 Å of its measured place, and every H within 0.31 Å. A measured place of H is often rough, above all where it was found with X-rays, which hardly see H and put it too near the atom that it is bonded to."], "notes_on_the_results": {"notes": ["DFT reaches this structure both by itself and after a learned potential has taken the relaxation's first steps. No distortion of lower symmetry was looked for, except any that an order of spins or orbitals brings, so the crystal may be unstable against one.", "Its volume ends 8% smaller than in the measured structure from which it began. The calculation leaves out thermal and zero-point expansion.", "The strongest bonds, judged by their lengths, form separate C₂₀H₂₄O₆N₂S₂ groups, and the shortest contact between those is H–O at 1.89 Å. Between atoms other than H it is O–N at 2.88 Å.", "No moments survive from a start with parallel spins.", "The band gap is direct, at the zone-boundary point k = (0.5, 0, 0). Here k is in the reciprocal axes of the conventional cell."]}, "run_times": {"relaxation_and_ground_state": ["The learned potential PET-MAD, first guess at the structure, which DFT may not use (54 atoms): 28 s on 4 vCPUs (Intel Xeon).", "r²SCAN+rVV10 single point, 2 runs (54 atoms, spin-polarised): 11 s (18 k-points) and 16 s (20 k-points) on 16 vCPUs (AMD EPYC).", "r²SCAN+rVV10 relaxation, 4 runs (54 atoms): from 14 s (12 k-points, 7 steps) to 22 s (12 k-points, 12 steps) on 16 vCPUs (AMD EPYC), summing to 71 s.", "r²SCAN+rVV10 single point with band energies, 2 runs (54 atoms, 24 k-points): 14 s (bands at 47 k-points) and 26 s (bands at 85 k-points) on 16 vCPUs (AMD EPYC).", "Together these used 39 vCPU-minutes."]}}